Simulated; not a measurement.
{"material": "P-3m1 TiTe₂(0001) on Fm-3m VH₂(111)", "family": "joints between two conductors", "design": {"substrate": "VH2", "film": "TiTe2", "fit": 1}, "method": "One abrupt interface between two stoichiometric slabs in vacuum, at 0 K, with the film strained to the substrate. Each crystal was relaxed beforehand in r²SCAN+rVV10 in VASP. The learned potential PET-MAD ranked its faces and endings, and with D3 chose the arrangement, and but for a ferromagnet set the film's thinning and inner displacements and each slab's far face, which DFT holds as they are. r²SCAN+rVV10 in our DFT code (PAW, 480 eV, dipole correction) relaxed up to 6 Å on each side of the interface, and the same atoms of each slab alone, for up to three pairs of endings. The values are those of the pair with the highest work of separation less what its two cuts cost in the potential.", "check_against_measurements": {"summary": "The works were compared with published values for 30 pairs. The 6 pairs of solid elements, whose values rest on estimated surface energies, were 0.27 J/m² off (root mean square), but the 24 of a metal on a carbide, nitride or boride, mostly measured as liquid drops and then raised by 28% (the median by which the solid metals' calculated surface energies exceed their liquids' measured surface tensions), were 1.3 J/m² too high on average, and their differences hardly beat predicting none (1.15 against 1.26 J/m²). The work functions of 41 faces, nearly all of elements, were 0.31 eV off, and 0.11 eV too low on average. Works between other compounds, and the distance, are unchecked. About a fifth of the library was added after this comparison: most of its magnets, ordered alloys and semimetals, every crystal of over 24 atoms, and those with Pr, Nd or a noble gas.", "properties": {"work of separation": {"bar": "missed, with an error in a change of 1.18 J/m², against a bar of 0.45 and 1.44 for predicting no change", "least_change_taken_as_resolved": "1.45 J/m²"}, "contact potential": {"bar": "missed, with an error in a change of 0.41 eV, against a bar of 0.30 and 0.82 for predicting no change", "least_change_taken_as_resolved": "0.45 eV"}}}, "warnings": ["Nothing tests whether the two crystals would react, or whether this interface could be grown. Other faces, endings or oxygen contents can give very different values."], "substrate": {"formula": "VH2", "space_group": "Fm-3m", "lattice_lengths_A": [4.182, 4.182, 4.182], "face": "(111)", "cells_in_the_ending": 1, "outer_planes_before_relaxing": "H, V at 0.6 Å, H at 1.2 Å, H at 2.4 Å", "bare_work_function_eV": 4.54}, "film": {"formula": "TiTe2", "space_group": "P-3m1", "lattice_lengths_A": [3.782, 3.782, 6.66], "face": "(0001)", "cells_in_the_ending": 1, "outer_planes_before_relaxing": "Te, Ti at 1.7 Å", "bare_work_function_eV": 5.12}, "fit": "4 cells of TiTe₂(0001) on 7 of VH₂(111), with [2-1-10] along [2-31], in 53.0 Å² and 108 atoms; the film is strained by +3.4% and +3.4% in the plane and −4.3% along its normal", "values": {"work_of_separation_J_per_m2": 0.61, "shortest_distance_across_A": 2.55, "contact_potential_eV": 0.58}, "standard_errors": {}, "definitions": {"work_of_separation_J_per_m2": "The energy to part the interface into two relaxed slabs, with the film still strained.", "shortest_distance_across_A": "The shortest distance between an atom of the substrate and one of the film.", "contact_potential_eV": "The film's work function less the substrate's, on the bare faces that join."}, "search": ["the learned potential PET-MAD, with D3's dispersion, relaxed 32 placings, and has a work of separation of 0.79 J/m² for this one", "VH₂ ends, before relaxing and in one cell of its face, in H, V at 0.6 Å, H at 1.2 Å, H at 2.4 Å", "TiTe₂ ends, before relaxing and in one cell of its face, in Te, Ti at 1.7 Å"], "other_endings": [], "bonding": "shortest distance across 2.55 Å (Te–H, the film's atom first); contacts within 1.17 times their covalent radii and 0.7 Å of both atoms' shortest: Te–V 11.3 per nm² at 2.89–3.35 Å", "structure": {"cell_A": [[-1.478, 7.682, 0.0], [-5.914, -5.122, 0.0], [0.0, 0.0, 33.6]], "symbols": "H V H H V H H V H H V H H V H H V H H V H H V H H V H H V H H V H H V H H V H H V H H V H H V H H V H H V H H V H H V H H V H H V H H V H H V H H V H H V H H V H H V H Te Ti Te Te Ti Te Te Ti Te Te Ti Te Te Ti Te Te Ti Te Te Ti Te Te Ti Te", "substrate_atoms": 84, "positions_from_the_learned_potential_A": [[-4.44, -0.86, 6.66], [-4.43, -2.57, 7.43], [-2.96, -1.72, 7.95], [-4.44, -2.56, 9.17], [-2.96, -1.71, 9.77], [-4.44, -0.86, 10.36], [-2.96, -1.69, 11.58], [-4.44, -0.85, 12.2], [-4.44, -2.55, 12.77], [-4.41, -0.88, 14.0], [-4.46, -2.61, 14.55], [-3.01, -1.73, 15.11], [-5.91, 1.7, 6.66], [-5.91, -0.01, 7.43], [-4.44, 0.84, 7.95], [-5.92, -0.0, 9.17], [-4.44, 0.85, 9.77], [-5.92, 1.7, 10.36], [-4.43, 0.85, 11.58], [-5.93, 1.69, 12.17], [-5.92, -0.01, 12.77], [-5.92, 1.69, 13.97], [-5.86, 0.01, 14.56], [-4.37, 0.9, 15.06], [-2.96, 1.7, 6.66], [-2.96, -0.01, 7.43], [-1.48, 0.84, 7.95], [-2.96, -0.0, 9.17], [-1.48, 0.85, 9.77], [-2.96, 1.7, 10.36], [-1.46, 0.85, 11.58], [-2.93, 1.71, 12.17], [-2.96, 0.01, 12.76], [-2.93, 1.71, 13.97], [-2.93, -0.0, 14.51], [-1.47, 0.91, 15.12], [-4.44, 4.26, 6.66], [-4.43, 2.55, 7.43], [-2.96, 3.41, 7.95], [-4.44, 2.56, 9.17], [-2.96, 3.41, 9.77], [-4.44, 4.27, 10.36], [-2.96, 3.42, 11.58], [-4.45, 4.29, 12.17], [-4.44, 2.56, 12.68], [-4.45, 4.29, 13.97], [-4.43, 2.56, 14.4], [-3.03, 3.45, 15.06], [-5.91, -3.42, 6.66], [-1.48, 7.67, 7.43], [-5.92, 3.41, 7.95], [-1.48, 7.68, 9.17], [-5.92, 3.41, 9.77], [-5.92, -3.42, 10.36], [-5.92, 3.41, 11.58], [-5.91, -3.41, 12.2], [-7.39, 2.56, 12.76], [-5.96, -3.42, 14.0], [-1.49, 7.66, 14.51], [-5.9, 3.34, 15.05], [-1.48, 4.26, 6.66], [-1.48, 2.55, 7.43], [-5.92, -1.72, 7.95], [-1.48, 2.56, 9.17], [-5.92, -1.71, 9.77], [-1.48, 4.27, 10.36], [-5.91, -1.71, 11.58], [-1.47, 4.26, 12.2], [-1.47, 2.56, 12.78], [-1.46, 4.3, 14.0], [-1.51, 2.61, 14.56], [-5.92, -1.71, 15.18], [-1.48, -0.86, 6.66], [-2.96, 5.11, 7.43], [-1.48, 5.97, 7.95], [-2.96, 5.12, 9.17], [-1.48, 5.97, 9.77], [-1.48, -0.86, 10.36], [-1.49, 5.96, 11.58], [-1.48, -0.85, 12.17], [-2.96, 5.12, 12.76], [-1.47, -0.85, 13.95], [-2.97, 5.15, 14.51], [-1.43, 5.94, 15.12], [-1.51, 5.11, 26.94], [-3.73, 4.67, 25.3], [-1.51, -0.86, 23.65], [-1.53, 5.16, 20.6], [-3.67, 4.66, 18.93], [-1.52, -0.87, 17.22], [-0.77, 1.27, 26.94], [-2.99, 0.83, 25.3], [-2.25, 2.98, 23.65], [-0.82, 1.23, 20.61], [-3.04, 0.79, 18.92], [-2.15, 2.88, 17.34], [-4.47, 2.55, 26.94], [-6.69, 2.11, 25.3], [-4.47, -3.42, 23.65], [-4.48, 2.55, 20.53], [-6.71, 2.19, 18.92], [-4.46, -3.28, 17.34], [-3.73, -1.29, 26.94], [-5.95, -1.73, 25.3], [-5.21, 0.42, 23.65], [-3.69, -1.31, 20.61], [-5.96, -1.72, 19.11], [-5.35, 0.37, 17.34]], "relaxed_positions_A": [[-4.44, -0.86, 6.66], [-4.43, -2.57, 7.43], [-2.96, -1.72, 7.95], [-4.44, -2.56, 9.17], [-2.96, -1.71, 9.77], [-4.44, -0.86, 10.36], [-2.97, -1.7, 11.58], [-4.44, -0.85, 12.21], [-4.45, -2.56, 12.79], [-4.43, -0.91, 14.01], [-4.46, -2.63, 14.59], [-3.0, -1.75, 15.16], [-5.91, 1.7, 6.66], [-5.91, -0.01, 7.43], [-4.44, 0.84, 7.95], [-5.92, -0.0, 9.17], [-4.44, 0.85, 9.77], [-5.92, 1.7, 10.36], [-4.43, 0.85, 11.58], [-5.92, 1.69, 12.17], [-5.91, -0.01, 12.79], [-5.93, 1.68, 13.96], [-5.85, 0.02, 14.6], [-4.35, 0.9, 15.1], [-2.96, 1.7, 6.66], [-2.96, -0.01, 7.43], [-1.48, 0.84, 7.95], [-2.96, -0.0, 9.17], [-1.48, 0.85, 9.77], [-2.96, 1.7, 10.36], [-1.47, 0.85, 11.58], [-2.94, 1.71, 12.18], [-2.96, 0.0, 12.74], [-2.93, 1.7, 13.96], [-2.93, -0.02, 14.48], [-1.49, 0.9, 15.16], [-4.44, 4.26, 6.66], [-4.43, 2.55, 7.43], [-2.96, 3.41, 7.95], [-4.44, 2.56, 9.17], [-2.96, 3.41, 9.77], [-4.44, 4.27, 10.36], [-2.96, 3.42, 11.58], [-4.45, 4.28, 12.18], [-4.44, 2.56, 12.67], [-4.45, 4.29, 13.96], [-4.44, 2.56, 14.38], [-3.04, 3.46, 15.09], [-5.91, -3.42, 6.66], [-1.48, 7.67, 7.43], [-5.92, 3.41, 7.95], [-1.48, 7.68, 9.17], [-5.92, 3.41, 9.77], [-5.92, -3.42, 10.36], [-5.92, 3.41, 11.58], [-5.91, -3.41, 12.21], [-7.39, 2.55, 12.73], [-5.97, -3.4, 14.01], [-1.51, 7.67, 14.47], [-5.92, 3.31, 15.09], [-1.48, 4.26, 6.66], [-1.48, 2.55, 7.43], [-5.92, -1.72, 7.95], [-1.48, 2.56, 9.17], [-5.92, -1.71, 9.77], [-1.48, 4.27, 10.36], [-5.92, -1.71, 11.59], [-1.48, 4.26, 12.21], [-1.47, 2.57, 12.79], [-1.44, 4.3, 14.01], [-1.54, 2.61, 14.59], [-5.92, -1.71, 15.28], [-1.48, -0.86, 6.66], [-2.96, 5.11, 7.43], [-1.48, 5.97, 7.95], [-2.96, 5.12, 9.17], [-1.48, 5.97, 9.77], [-1.48, -0.86, 10.36], [-1.49, 5.96, 11.58], [-1.48, -0.86, 12.18], [-2.96, 5.12, 12.74], [-1.48, -0.86, 13.96], [-2.96, 5.15, 14.48], [-1.43, 5.96, 15.16], [-1.51, 5.11, 27.12], [-3.73, 4.67, 25.47], [-1.51, -0.86, 23.82], [-1.51, 5.15, 20.67], [-3.68, 4.67, 19.03], [-1.51, -0.87, 17.35], [-0.77, 1.27, 27.12], [-2.99, 0.83, 25.47], [-2.25, 2.98, 23.82], [-0.81, 1.24, 20.67], [-3.03, 0.8, 19.02], [-2.15, 2.89, 17.41], [-4.46, 2.55, 27.12], [-6.68, 2.11, 25.47], [-4.46, -3.42, 23.82], [-4.47, 2.55, 20.61], [-6.71, 2.17, 19.02], [-4.45, -3.3, 17.41], [-3.73, -1.29, 27.12], [-5.95, -1.73, 25.47], [-5.2, 0.42, 23.82], [-3.69, -1.31, 20.68], [-5.95, -1.72, 19.17], [-5.33, 0.37, 17.41]], "largest_force_eV_per_A": 0.028}, "run_times": ["structure search with the learned potential PET-MAD and D3 (108 atoms): 169 s on 16 vCPUs (AMD EPYC).", "r²SCAN+rVV10 relaxation of a slab in our DFT code, 3 runs (24 to 108 atoms): 38 to 180 s each on 16 vCPUs (AMD EPYC, Intel Xeon).", "r²SCAN+rVV10 single point of a slab in our DFT code, 3 runs (24 to 108 atoms): 40 to 102 s each on 16 vCPUs (AMD EPYC, Intel Xeon)."]}